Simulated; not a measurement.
{"formula": "Ca4CrN4", "space_group": "P-1", "property": "band gap and magnetic moments under pressure", "method": {"name": "r²SCAN, from cells of slightly less and more volume with the shape and atoms relaxed, at 0 K", "program": "dft", "known_error": "In our tests of r²SCAN on nine mostly stiff crystals without moments, the gap's dE/d ln V was on average 1.0 eV from the measured one and its dE/dP 7 meV per GPa, though a soft crystal's error per GPa can be many times that, and those tests say nothing of a magnet's slopes."}, "notes": ["The remaining notes are on the crystal's structure and ground state.", "r²SCAN can choose the wrong magnetic order, or give one to a crystal that really has none."], "caution": "Some of these results are doubtful; see the notes after them.", "values": {"gap_slope_with_pressure_meV_per_GPa": 6.1, "gap_slope_with_log_volume_eV": -0.59, "least_direct_gap_slope_with_log_volume_eV": 0.75, "log_moment_slope_with_log_volume": 0.38, "hydrostatic_bulk_modulus_GPa": 97.1}, "structure": {"cell": {"a": 5.882, "b": 5.997, "c": 8.735, "alpha": 71.63, "beta": 79.55, "gamma": 68.26}, "sites": [["Ca", "2i", 0.2174, 0.4334, 0.3319], ["Ca", "2i", 0.2282, 0.9568, 0.1125], ["Ca", "2i", 0.2685, 0.7807, 0.5229], ["Ca", "2i", 0.2708, 0.5116, 0.9304], ["Cr", "2i", 0.282, 0.1516, 0.7461], ["N", "2i", 0.0293, 0.2936, 0.8896], ["N", "2i", 0.0999, 0.1719, 0.5854], ["N", "2i", 0.4796, 0.8369, 0.853], ["N", "2i", 0.4713, 0.3643, 0.6952]], "relaxed_in": "r²SCAN", "starting_structure": "a calculated one from the Materials Project"}, "ground_state": {"method": "r²SCAN", "program": "dft", "energy_above_hull_meV_per_atom": 45, "band_gap_eV": 0.45, "magnetic_order": "antiferromagnetic"}, "notes_on_the_results": {"notes": ["With 2% less and more volume (steps of 0.02 in ln V), and the shape and atoms relaxed, in the same magnetic order, the pressure changes by +2.02 and −1.87 GPa, which is a bulk modulus of 97.1 GPa. Each 1% of volume changes a by 0.32%, b by 0.28% and c by 0.41%, and the angles too.", "The r²SCAN gap changes by +12 meV when squeezed and by −12 meV when stretched, so dE/d ln V is −0.59 eV and dE/dP is 6.1 meV per GPa.", "The least direct gap changes by −15 meV when squeezed and by +15 meV when stretched, so its dE/d ln V is 0.75 eV and its dE/dP is −7.8 meV per GPa.", "The integral of the spin density's size, which is 0.25 μB per atom, changes by −0.76% when squeezed and by +0.78% when stretched, so d ln m/d ln V is 0.38.", "A slope of under 1 eV in the volume is within the method's error, so even its sign is unsure.", "The remaining notes are on the crystal's structure and ground state.", "Without a U, the gap in r²SCAN of a compound with moments on an open d shell can be several times too narrow."]}, "run_times": {"this_property": ["r²SCAN relaxation in a fixed cell, 11 runs (36 atoms, 84 k-points, spin-polarised): from 72 s (3 steps) to 3.5 min (5 steps) on 16 vCPUs (Intel Xeon), summing to 23 min.", "r²SCAN single point with band energies, 3 runs (36 atoms, 84 k-points, bands at 56 k-points, spin-polarised): 61 to 93 s each on 16 vCPUs (Intel Xeon), summing to 3.6 min.", "Together these used 7.2 vCPU-hours."]}}